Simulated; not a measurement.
{"material": "amorphous SiZrO₄ on Si", "family": "amorphous insulators on silicon, germanium and other cubic channels", "design": {"channel": "Si", "host": "Si", "guest": "Zr", "share": 0.5, "nitrogen": 0}, "what": "one periodic stack of amorphous SiZrO₄ and Si(001), with two interfaces", "formula": "Zr20O96Si108", "method": "A stack is periodic, with two abrupt interfaces on Si(001), and has no native oxide, interlayer, hydrogen or fixed charge. The insulator has just enough extra anions to take the electrons of the faces' cut bonds. The insulator was melted and quenched between the faces by the learned potential PET-MAD, with every mass set to 25 u, under restraints that keep the channel whole, its back bonds free of anions, the anions apart and the film unpolarised. Then r²SCAN relaxed it for up to about eight steps at one k-point, with the channel's inner planes held, and lined up the two sides by the potentials at their atoms. The insulator's edges are medians over 6 cells of the glass alone, which PET-MAD quenched and r²SCAN relaxed. They are from PBE0 with 1/ε∞ of exact exchange, in one snapshot of PET-MAD's zero-point and 300 K vibrations. The channel's edges are HSE06's at r²SCAN's lattice, with the valence edge raised as spin–orbit coupling raises r²SCAN's. The code is our DFT code, but for the channel's lattice and spin–orbit shift and the glass's ε∞, which are VASP's.", "check_against_measurements": {"summary": "This method failed its check, against internal photoemission from one group on 12 channels and photoemission from seven groups on silicon. Between channels, a change in the insulator's conduction edge over the channel's valence edge was 0.68 eV off (root mean square), where 0.5 was allowed and predicting no change gives 0.70. A change of insulator was 0.69 eV off for electrons, against 0.64, and 0.87 for holes, against 0.92. Without silica, both were about twice as far off as predicting no change. Against internal photoemission, the conduction edges of insulators other than silica lay 0.5 eV too low on silicon, on average, and 0.5 eV too high on germanium. Barriers for holes were 0.7 eV too high on average, and Al₂O₃'s and HfO₂'s on silicon 0.9 to 2.3 eV too high. Nine of the alloy channels weren't compared, SiGe among them. The channel's gap, which the barrier for electrons subtracts, is unchecked, as are the density, the permittivity and the bonds.", "properties": {}}, "caveats": ["The potential feels no long-range field, and it sets where the ions near the interface end up, and so the interface's dipole. Melting eight pairs again in r²SCAN moved their mean barriers by up to 0.7 eV, and the standard errors leave that out.", "A stack has a gap if r²SCAN gives it over 0.3 eV at its one k-point. The others are averaged in, and the mean is unsound if they are the majority.", "By our own rule, a cell is partly crystallised if its cations' strongest Bragg peak is over half a perfect crystal's. Glassy ones have 0.15 to 0.4 of it, and some lie between.", "The hybrid's gaps of these glasses can miss those of real films by about 2 eV either way. Silica's is 9.9 eV against a measured 8.9 (Afanas'ev and Stesmans, 2000)."], "against_photoemission": "This very pair wasn't compared. In the check's Si₀.₆Hf₀.₄O₂ on Si, the insulator's conduction edge over the channel's valence edge is 0.28 eV above one group's measured value, and the barrier for holes is 1.22 eV above one group's measured value. In the check's SiO₂ on Si, the insulator's conduction edge over the channel's valence edge is 0.11 eV below the median of 3 series of measurements (whose values span 0.2 eV), and the barrier for holes is 1.13 eV above the median of 5 series of measurements (whose values span 0.5 eV). In the check's ZrO₂ on Si, the insulator's conduction edge over the channel's valence edge is 0.57 eV below the median of 3 series of measurements (whose values span 1.0 eV), and the barrier for holes is 0.30 eV above the median of 3 series of measurements (whose values span 0.6 eV). This design may miss by another amount.", "this_stack": {"electron_barrier_ev": 2.283, "hole_barrier_ev": 3.906, "r2scan_gap_at_one_k_point_ev": 0.54}, "mean_of_all_stacks": {"electron_barrier_ev": 1.685, "hole_barrier_ev": 4.507, "percent_with_a_gap": 90.0}, "partly_crystallised": false, "strongest_bragg_peak_of_the_cations": 0.246, "mean_atom_of_the_channel_faces": {"bonds_to_insulator_anions": 2.0, "bonds_to_insulator_cations": 0.0, "bonds_along_the_face": 0.0, "share_with_under_four_bonds": 0.062}, "largest_force_left_ev_angstrom": 0.083, "quench_ps": 13.8, "structure_from_learned_potential": {"lattice_angstrom": [[10.88, 0.0, 0.0], [0.0, 10.88, 0.0], [0.0, 0.0, 31.874]], "sites_fractional": [["Si", 0.0273, 0.0206, 0.4244], ["Si", 0.2443, 0.2158, 0.4342], ["Si", 0.9913, 0.4755, 0.4277], ["Si", 0.2615, 0.7751, 0.4302], ["Si", 0.4833, 0.9661, 0.4248], ["Si", 0.7694, 0.2623, 0.4232], ["Si", 0.5241, 0.5256, 0.4284], ["Si", 0.7257, 0.7358, 0.4229], ["Si", 0.1401, 0.3686, 0.3886], ["Si", 0.3802, 0.1206, 0.3866], ["Si", 0.1323, 0.8786, 0.3827], ["Si", 0.3716, 0.6273, 0.3879], ["Si", 0.623, 0.3764, 0.3854], ["Si", 0.8787, 0.1214, 0.3825], ["Si", 0.6189, 0.8674, 0.3787], ["Si", 0.8839, 0.6281, 0.3877], ["Si", 0.0054, 0.2527, 0.3423], ["Si", 0.255, 0.0035, 0.3408], ["Si", 0.0025, 0.7521, 0.3425], ["Si", 0.2521, 0.5, 0.3438], ["Si", 0.4999, 0.25, 0.3429], ["Si", 0.7495, 0.9989, 0.3409], ["Si", 0.492, 0.7426, 0.3398], ["Si", 0.7533, 0.5025, 0.3431], ["Si", 0.125, 0.125, 0.2987], ["Si", 0.375, 0.375, 0.2987], ["Si", 0.125, 0.625, 0.2987], ["Si", 0.375, 0.875, 0.2987], ["Si", 0.625, 0.125, 0.2987], ["Si", 0.875, 0.375, 0.2987], ["Si", 0.625, 0.625, 0.2987], ["Si", 0.875, 0.875, 0.2987], ["Si", 0.0, 0.0, 0.256], ["Si", 0.25, 0.25, 0.256], ["Si", 0.0, 0.5, 0.256], ["Si", 0.25, 0.75, 0.256], ["Si", 0.5, 0.0, 0.256], ["Si", 0.75, 0.25, 0.256], ["Si", 0.5, 0.5, 0.256], ["Si", 0.75, 0.75, 0.256], ["Si", 0.125, 0.375, 0.2133], ["Si", 0.375, 0.125, 0.2133], ["Si", 0.125, 0.875, 0.2133], ["Si", 0.375, 0.625, 0.2133], ["Si", 0.625, 0.375, 0.2133], ["Si", 0.875, 0.125, 0.2133], ["Si", 0.625, 0.875, 0.2133], ["Si", 0.875, 0.625, 0.2133], ["Si", 0.0, 0.25, 0.1707], ["Si", 0.25, 0.0, 0.1707], ["Si", 0.0, 0.75, 0.1707], ["Si", 0.25, 0.5, 0.1707], ["Si", 0.5, 0.25, 0.1707], ["Si", 0.75, 0.0, 0.1707], ["Si", 0.5, 0.75, 0.1707], ["Si", 0.75, 0.5, 0.1707], ["Si", 0.125, 0.125, 0.128], ["Si", 0.375, 0.375, 0.128], ["Si", 0.125, 0.625, 0.128], ["Si", 0.375, 0.875, 0.128], ["Si", 0.625, 0.125, 0.128], ["Si", 0.875, 0.375, 0.128], ["Si", 0.625, 0.625, 0.128], ["Si", 0.875, 0.875, 0.128], ["Si", 0.9982, 0.999, 0.0841], ["Si", 0.2509, 0.2529, 0.086], ["Si", 0.9977, 0.5014, 0.0874], ["Si", 0.249, 0.753, 0.0847], ["Si", 0.4967, 0.0002, 0.0836], ["Si", 0.7466, 0.2525, 0.0846], ["Si", 0.5026, 0.4955, 0.0845], ["Si", 0.7469, 0.7504, 0.0837], ["Si", 0.1166, 0.3723, 0.0461], ["Si", 0.3753, 0.1345, 0.0417], ["Si", 0.127, 0.8776, 0.0402], ["Si", 0.3662, 0.6118, 0.0438], ["Si", 0.6228, 0.3746, 0.0384], ["Si", 0.8738, 0.1294, 0.0426], ["Si", 0.6193, 0.8714, 0.0383], ["Si", 0.8754, 0.622, 0.0438], ["Si", 0.9997, 0.2574, 0.9984], ["Si", 0.2204, 0.0443, 0.0023], ["Si", 0.0214, 0.7222, 0.0021], ["Si", 0.2164, 0.5082, 0.0022], ["Si", 0.5169, 0.2295, 0.994], ["Si", 0.7282, 0.0271, 0.0013], ["Si", 0.4779, 0.7415, 0.0026], ["Si", 0.7815, 0.4732, 0.0006], ["O", 0.183, 0.7282, 0.47], ["O", 0.9701, 0.3412, 0.8084], ["Zr", 0.7289, 0.1052, 0.6749], ["Zr", 0.137, 0.3237, 0.6533], ["O", 0.9538, 0.6495, 0.8333], ["O", 0.7474, 0.8202, 0.4656], ["O", 0.97, 0.204, 0.5322], ["O", 0.879, 0.3707, 0.4325], ["Zr", 0.1154, 0.6196, 0.5183], ["O", 0.0319, 0.282, 0.9475], ["O", 0.1263, 0.3813, 0.7165], ["O", 0.8418, 0.8583, 0.8732], ["O", 0.1143, 0.9001, 0.8008], ["O", 0.5948, 0.905, 0.7418], ["O", 0.746, 0.9538, 0.5278], ["O", 0.9321, 0.6924, 0.5173], ["O", 0.5111, 0.6489, 0.813], ["O", 0.1727, 0.5592, 0.7763], ["O", 0.7262, 0.7601, 0.6498], ["O", 0.065, 0.8825, 0.5492], ["Si", 0.8313, 0.5899, 0.736], ["O", 0.126, 0.6208, 0.9883], ["Si", 0.0742, 0.2079, 0.5683], ["O", 0.7354, 0.632, 0.773], ["Si", 0.4979, 0.3158, 0.8981], ["O", 0.3578, 0.0709, 0.6593], ["O", 0.7354, 0.4983, 0.7116], ["O", 0.9462, 0.6873, 0.6147], ["O", 0.6275, 0.855, 0.8259], ["O", 0.778, 0.4317, 0.5357], ["O", 0.3649, 0.2818, 0.717], ["O", 0.6171, 0.1199, 0.9894], ["Zr", 0.4559, 0.2646, 0.6604], ["Zr", 0.4633, 0.0039, 0.7182], ["O", 0.2767, 0.0421, 0.7421], ["O", 0.742, 0.5267, 0.9545], ["O", 0.9567, 0.7647, 0.9592], ["O", 0.5586, 0.1584, 0.6201], ["O", 0.1361, 0.1562, 0.6888], ["O", 0.7885, 0.9867, 0.9576], ["O", 0.5206, 0.3699, 0.7896], ["O", 0.372, 0.875, 0.4414], ["O", 0.5369, 0.8231, 0.5923], ["O", 0.3006, 0.3244, 0.6321], ["Zr", 0.8202, 0.5668, 0.5753], ["Si", 0.5872, 0.8004, 0.6425], ["O", 0.1249, 0.1254, 0.4413], ["O", 0.5483, 0.1156, 0.787], ["Si", 0.2162, 0.9731, 0.9135], ["O", 0.7317, 0.5984, 0.8743], ["O", 0.1707, 0.6607, 0.5791], ["Si", 0.1406, 0.9325, 0.5888], ["O", 0.3297, 0.2068, 0.8013], ["O", 0.1958, 0.2684, 0.5477], ["Zr", 0.9771, 0.9719, 0.7682], ["Zr", 0.7888, 0.7303, 0.834], ["O", 0.9985, 0.209, 0.8715], ["Si", 0.3519, 0.7344, 0.9105], ["O", 0.5405, 0.8183, 0.5121], ["O", 0.6334, 0.6258, 0.4373], ["Zr", 0.9115, 0.8692, 0.5147], ["O", 0.5615, 0.9409, 0.6586], ["Si", 0.7437, 0.4835, 0.9053], ["O", 0.4474, 0.7806, 0.8761], ["O", 0.5682, 0.4062, 0.6668], ["O", 0.0835, 0.8865, 0.6346], ["O", 0.0056, 0.5091, 0.5672], ["Si", 0.9739, 0.1988, 0.8208], ["Zr", 0.222, 0.2314, 0.7449], ["O", 0.8425, 0.8629, 0.786], ["Zr", 0.5598, 0.5401, 0.7679], ["O", 0.2574, 0.4407, 0.9586], ["O", 0.836, 0.9849, 0.6444], ["Si", 0.5554, 0.7261, 0.5518], ["O", 0.9703, 0.9518, 0.4643], ["O", 0.1136, 0.0792, 0.5893], ["Zr", 0.0411, 0.5097, 0.8144], ["Si", 0.0643, 0.5944, 0.6056], ["O", 0.5747, 0.0031, 0.4641], ["Si", 0.6487, 0.9063, 0.4937], ["O", 0.1074, 0.1384, 0.9998], ["O", 0.3675, 0.3847, 0.8882], ["O", 0.4489, 0.6256, 0.7314], ["O", 0.3918, 0.1199, 0.5521], ["O", 0.3431, 0.8531, 0.7009], ["O", 0.2853, 0.9177, 0.5975], ["Si", 0.4785, 0.2345, 0.8079], ["O", 0.8748, 0.4091, 0.8964], ["O", 0.2888, 0.6039, 0.8992], ["Zr", 0.2591, 0.0015, 0.8097], ["O", 0.7805, 0.2812, 0.6719], ["O", 0.8019, 0.0507, 0.7307], ["Si", 0.3337, 0.2411, 0.5306], ["O", 0.8803, 0.3648, 0.9952], ["O", 0.7549, 0.229, 0.4725], ["O", 0.7694, 0.488, 0.6278], ["O", 0.3921, 0.875, 0.8025], ["O", 0.1197, 0.4257, 0.886], ["O", 0.4334, 0.7362, 0.9545], ["Zr", 0.4458, 0.0192, 0.6031], ["Si", 0.4075, 0.4954, 0.5189], ["Zr", 0.9164, 0.9068, 0.9241], ["O", 0.3147, 0.2346, 0.4787], ["O", 0.2452, 0.6468, 0.6905], ["O", 0.4803, 0.2612, 0.9455], ["O", 0.071, 0.9952, 0.9167], ["O", 0.0327, 0.9148, 0.7107], ["O", 0.0171, 0.479, 0.4788], ["Si", 0.7156, 0.4151, 0.6674], ["O", 0.9454, 0.518, 0.7571], ["Si", 0.2566, 0.4618, 0.9084], ["O", 0.0236, 0.2849, 0.6079], ["Zr", 0.1928, 0.9782, 0.6803], ["O", 0.6949, 0.6847, 0.5566], ["Si", 0.3797, 0.7064, 0.6954], ["Zr", 0.696, 0.9947, 0.7823], ["Zr", 0.8822, 0.3347, 0.502], ["O", 0.2728, 0.0284, 0.8713], ["O", 0.4797, 0.4837, 0.4742], ["O", 0.6222, 0.3978, 0.899], ["O", 0.9165, 0.68, 0.7066], ["Zr", 0.9061, 0.8261, 0.6592], ["O", 0.4831, 0.7047, 0.6584], ["O", 0.4663, 0.6081, 0.5469], ["O", 0.5653, 0.1486, 0.7028], ["Zr", 0.1039, 0.5639, 0.7178], ["O", 0.0858, 0.5146, 0.6485], ["O", 0.4207, 0.3605, 0.5406], ["O", 0.865, 0.1028, 0.8093], ["Si", 0.4914, 0.7915, 0.8275], ["O", 0.2652, 0.519, 0.5101], ["O", 0.0875, 0.1378, 0.7917], ["O", 0.5115, 0.2245, 0.8584], ["O", 0.2367, 0.8244, 0.9152], ["Si", 0.0009, 0.3294, 0.9017], ["O", 0.2829, 0.0218, 0.9562]]}, "structure_after_r2scan": {"lattice_angstrom": [[10.88, 0.0, 0.0], [0.0, 10.88, 0.0], [0.0, 0.0, 31.874]], "sites_fractional": [["Si", 0.0264, 0.019, 0.4241], ["Si", 0.2423, 0.213, 0.433], ["Si", 0.9906, 0.475, 0.4261], ["Si", 0.2612, 0.7746, 0.4287], ["Si", 0.4817, 0.9646, 0.4238], ["Si", 0.7691, 0.2623, 0.4217], ["Si", 0.5239, 0.5251, 0.427], ["Si", 0.7238, 0.7343, 0.4221], ["Si", 0.1398, 0.3674, 0.3883], ["Si", 0.3796, 0.12, 0.3861], ["Si", 0.1314, 0.8789, 0.3823], ["Si", 0.371, 0.6262, 0.3876], ["Si", 0.6221, 0.376, 0.3849], ["Si", 0.8781, 0.1198, 0.3826], ["Si", 0.6187, 0.8671, 0.3783], ["Si", 0.8839, 0.6294, 0.3874], ["Si", 0.0047, 0.2516, 0.3421], ["Si", 0.2545, 0.0028, 0.3404], ["Si", 0.0024, 0.7524, 0.3419], ["Si", 0.2517, 0.499, 0.3432], ["Si", 0.4992, 0.2495, 0.3423], ["Si", 0.7494, 0.9984, 0.3406], ["Si", 0.4915, 0.742, 0.3395], ["Si", 0.7532, 0.5025, 0.3428], ["Si", 0.125, 0.125, 0.2987], ["Si", 0.375, 0.375, 0.2987], ["Si", 0.125, 0.625, 0.2987], ["Si", 0.375, 0.875, 0.2987], ["Si", 0.625, 0.125, 0.2987], ["Si", 0.875, 0.375, 0.2987], ["Si", 0.625, 0.625, 0.2987], ["Si", 0.875, 0.875, 0.2987], ["Si", 0.0, 0.0, 0.256], ["Si", 0.25, 0.25, 0.256], ["Si", 0.0, 0.5, 0.256], ["Si", 0.25, 0.75, 0.256], ["Si", 0.5, 0.0, 0.256], ["Si", 0.75, 0.25, 0.256], ["Si", 0.5, 0.5, 0.256], ["Si", 0.75, 0.75, 0.256], ["Si", 0.125, 0.375, 0.2133], ["Si", 0.375, 0.125, 0.2133], ["Si", 0.125, 0.875, 0.2133], ["Si", 0.375, 0.625, 0.2133], ["Si", 0.625, 0.375, 0.2133], ["Si", 0.875, 0.125, 0.2133], ["Si", 0.625, 0.875, 0.2133], ["Si", 0.875, 0.625, 0.2133], ["Si", 0.0, 0.25, 0.1707], ["Si", 0.25, 0.0, 0.1707], ["Si", 0.0, 0.75, 0.1707], ["Si", 0.25, 0.5, 0.1707], ["Si", 0.5, 0.25, 0.1707], ["Si", 0.75, 0.0, 0.1707], ["Si", 0.5, 0.75, 0.1707], ["Si", 0.75, 0.5, 0.1707], ["Si", 0.125, 0.125, 0.128], ["Si", 0.375, 0.375, 0.128], ["Si", 0.125, 0.625, 0.128], ["Si", 0.375, 0.875, 0.128], ["Si", 0.625, 0.125, 0.128], ["Si", 0.875, 0.375, 0.128], ["Si", 0.625, 0.625, 0.128], ["Si", 0.875, 0.875, 0.128], ["Si", 0.9978, 0.9997, 0.0841], ["Si", 0.2504, 0.2533, 0.086], ["Si", 0.9966, 0.5025, 0.0874], ["Si", 0.2478, 0.7547, 0.085], ["Si", 0.4947, 0.0027, 0.0843], ["Si", 0.7468, 0.253, 0.0846], ["Si", 0.5035, 0.4958, 0.0853], ["Si", 0.7461, 0.7508, 0.0841], ["Si", 0.1154, 0.3727, 0.0462], ["Si", 0.3763, 0.1365, 0.0415], ["Si", 0.1275, 0.8796, 0.0399], ["Si", 0.3662, 0.6108, 0.0451], ["Si", 0.6247, 0.3787, 0.0388], ["Si", 0.8744, 0.1307, 0.0423], ["Si", 0.6196, 0.8766, 0.0395], ["Si", 0.8745, 0.6243, 0.0436], ["Si", 0.9998, 0.2591, 0.9981], ["Si", 0.2208, 0.047, 0.0022], ["Si", 0.0223, 0.7233, 0.003], ["Si", 0.2165, 0.51, 0.004], ["Si", 0.5201, 0.2342, 0.9958], ["Si", 0.727, 0.0298, 0.0018], ["Si", 0.4694, 0.752, 0.0062], ["Si", 0.7837, 0.4749, 0.0], ["O", 0.1813, 0.7283, 0.4688], ["O", 0.9726, 0.3444, 0.8065], ["Zr", 0.7247, 0.1, 0.6699], ["Zr", 0.143, 0.3188, 0.6511], ["O", 0.9571, 0.6546, 0.8302], ["O", 0.7438, 0.8183, 0.4654], ["O", 0.9704, 0.1984, 0.531], ["O", 0.8785, 0.3706, 0.4311], ["Zr", 0.1165, 0.6186, 0.5164], ["O", 0.0345, 0.2832, 0.9471], ["O", 0.1283, 0.3774, 0.7147], ["O", 0.8479, 0.8558, 0.8729], ["O", 0.1157, 0.9056, 0.7984], ["O", 0.5817, 0.9059, 0.7454], ["O", 0.7432, 0.9527, 0.5275], ["O", 0.927, 0.6866, 0.5178], ["O", 0.5115, 0.6598, 0.8168], ["O", 0.175, 0.5556, 0.774], ["O", 0.7293, 0.7545, 0.6483], ["O", 0.06, 0.8738, 0.5484], ["Si", 0.8312, 0.5859, 0.733], ["O", 0.1259, 0.6213, 0.9891], ["Si", 0.0769, 0.2016, 0.5661], ["O", 0.734, 0.6287, 0.77], ["Si", 0.5002, 0.325, 0.9006], ["O", 0.3539, 0.0588, 0.6542], ["O", 0.7475, 0.49, 0.7066], ["O", 0.9522, 0.6844, 0.6132], ["O", 0.6312, 0.8622, 0.8283], ["O", 0.7798, 0.4332, 0.532], ["O", 0.3679, 0.2865, 0.7129], ["O", 0.6214, 0.1271, 0.9877], ["Zr", 0.4622, 0.2612, 0.657], ["Zr", 0.4617, 0.9961, 0.7136], ["O", 0.2842, 0.0422, 0.7405], ["O", 0.7467, 0.5311, 0.9537], ["O", 0.9592, 0.7636, 0.9592], ["O", 0.5675, 0.1449, 0.6201], ["O", 0.1401, 0.1543, 0.6885], ["O", 0.7844, 0.9818, 0.9582], ["O", 0.519, 0.3785, 0.7939], ["O", 0.3713, 0.8739, 0.4411], ["O", 0.5362, 0.8155, 0.5924], ["O", 0.3054, 0.3133, 0.6286], ["Zr", 0.8251, 0.5671, 0.5704], ["Si", 0.5894, 0.7922, 0.6419], ["O", 0.1229, 0.1236, 0.4423], ["O", 0.5721, 0.1335, 0.792], ["Si", 0.208, 0.987, 0.9128], ["O", 0.7364, 0.5977, 0.8725], ["O", 0.174, 0.6565, 0.5773], ["Si", 0.1459, 0.9255, 0.5853], ["O", 0.3401, 0.2052, 0.7992], ["O", 0.1963, 0.2661, 0.5455], ["Zr", 0.9758, 0.9742, 0.7671], ["Zr", 0.792, 0.7336, 0.8332], ["O", 0.0066, 0.2152, 0.8699], ["Si", 0.3472, 0.7484, 0.9131], ["O", 0.5372, 0.82, 0.5124], ["O", 0.6323, 0.625, 0.4374], ["Zr", 0.9064, 0.8652, 0.5137], ["O", 0.5635, 0.9316, 0.6587], ["Si", 0.7498, 0.4855, 0.9048], ["O", 0.4582, 0.7834, 0.8824], ["O", 0.5748, 0.4016, 0.66], ["O", 0.0961, 0.8847, 0.6329], ["O", 0.0102, 0.5039, 0.5656], ["Si", 0.9812, 0.2032, 0.8195], ["Zr", 0.2305, 0.2337, 0.7432], ["O", 0.8428, 0.8659, 0.7852], ["Zr", 0.5559, 0.5485, 0.7727], ["O", 0.2588, 0.4435, 0.9601], ["O", 0.8386, 0.9791, 0.6423], ["Si", 0.5541, 0.7233, 0.5506], ["O", 0.969, 0.9457, 0.4635], ["O", 0.121, 0.0723, 0.5853], ["Zr", 0.0431, 0.5126, 0.8128], ["Si", 0.0682, 0.5892, 0.6037], ["O", 0.5721, 0.0026, 0.4636], ["Si", 0.6457, 0.9062, 0.4932], ["O", 0.1072, 0.1397, 0.9996], ["O", 0.3775, 0.406, 0.89], ["O", 0.4478, 0.6292, 0.7337], ["O", 0.3955, 0.1212, 0.5513], ["O", 0.3381, 0.8456, 0.6996], ["O", 0.2923, 0.9067, 0.5865], ["Si", 0.4845, 0.2404, 0.8111], ["O", 0.8819, 0.4138, 0.8956], ["O", 0.2837, 0.617, 0.9035], ["Zr", 0.2588, 0.0094, 0.8101], ["O", 0.7811, 0.2733, 0.6671], ["O", 0.7939, 0.0461, 0.728], ["Si", 0.3347, 0.2403, 0.5289], ["O", 0.8786, 0.364, 0.9934], ["O", 0.7566, 0.2275, 0.4712], ["O", 0.7791, 0.4835, 0.6232], ["O", 0.3915, 0.8837, 0.8105], ["O", 0.1268, 0.4299, 0.8868], ["O", 0.4113, 0.7597, 0.96], ["Zr", 0.4441, 0.0103, 0.5993], ["Si", 0.4069, 0.4935, 0.517], ["Zr", 0.9147, 0.9057, 0.9254], ["O", 0.3171, 0.2312, 0.4771], ["O", 0.25, 0.6342, 0.6886], ["O", 0.4794, 0.2732, 0.948], ["O", 0.063, 0.0042, 0.919], ["O", 0.0303, 0.9127, 0.7089], ["O", 0.0172, 0.4789, 0.4773], ["Si", 0.723, 0.411, 0.6625], ["O", 0.9468, 0.5195, 0.7557], ["Si", 0.26, 0.4721, 0.9105], ["O", 0.0286, 0.2749, 0.607], ["Zr", 0.1895, 0.9762, 0.6813], ["O", 0.694, 0.6838, 0.5549], ["Si", 0.38, 0.7003, 0.6953], ["Zr", 0.6953, 0.9997, 0.7812], ["Zr", 0.8848, 0.3311, 0.5001], ["O", 0.2558, 0.0509, 0.8705], ["O", 0.4797, 0.4806, 0.4727], ["O", 0.6309, 0.396, 0.899], ["O", 0.9163, 0.679, 0.7045], ["Zr", 0.9101, 0.821, 0.6572], ["O", 0.4866, 0.6972, 0.6594], ["O", 0.4649, 0.606, 0.5453], ["O", 0.5613, 0.1442, 0.7015], ["Zr", 0.1042, 0.5586, 0.7158], ["O", 0.0897, 0.5084, 0.6463], ["O", 0.4202, 0.3598, 0.5392], ["O", 0.8739, 0.1054, 0.8073], ["Si", 0.4953, 0.8014, 0.8333], ["O", 0.2648, 0.5173, 0.5077], ["O", 0.0952, 0.1436, 0.7903], ["O", 0.5026, 0.2285, 0.8621], ["O", 0.2331, 0.8396, 0.9092], ["Si", 0.0077, 0.3334, 0.9015], ["O", 0.2801, 0.028, 0.9553]]}, "definitions": "The barrier for holes is the channel's valence edge less the insulator's, and that for electrons is the insulator's conduction edge less the channel's. By our own rule, the glass's valence edge passes over one filled level for every 20 anions, which in oxides usually puts it 0.2 to 0.7 eV under the highest, and with nitrogen can put it further. Its conduction edge passes over up to as many empty levels that are spread over fewer than ten atoms.", "run_times": ["r²SCAN and HSE06 on the channel's crystal in our DFT code (8 atoms): 26 s on 16 vCPUs (Intel Xeon).", "melt, quench and vibrations of the glass with PET-MAD, 6 runs (108 atoms): 3,154 to 3,234 s each on 4 vCPUs (AMD EPYC).", "r²SCAN relaxation of the glass in our DFT code, 6 runs (108 atoms): 109 to 678 s each on 16 vCPUs (AMD EPYC, Intel Xeon).", "levels of the glass in our DFT code, once with HSE06 and twice with dielectric-dependent PBE0, 6 runs (108 atoms): 219 to 726 s each on 16 vCPUs (AMD EPYC, Intel Xeon).", "melt and quench of the insulator on the channel with PET-MAD, 10 runs (224 atoms): 966 to 2,004 s each on 16 vCPUs (AMD EPYC, Intel Xeon).", "r²SCAN relaxation of the stack in our DFT code, 10 runs (224 atoms): 88 to 419 s each on 16 vCPUs (AMD EPYC, Intel Xeon)."]}